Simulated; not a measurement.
{"formula": "TiV2W2", "space_group": "P2_1/m", "property": "electric field gradients and quadrupole couplings", "method": {"name": "r²SCAN", "program": "dft", "known_error": "In our tests on 74 crystals, none a known magnet or with a U, 83 quadrupole couplings lay typically 10% from the measured ones, but small ones can be far off, and in four salts with nearly degenerate d orbitals Fe's Mössbauer splittings were mostly 1.6 to 3 times too large."}, "notes": ["The gradients are for atoms at rest. Vzz is the tensor's principal value of largest size. A coupling is the size of eQVzz/h, for the isotope's tabulated quadrupole moment Q (Stone, IAEA, INDC(NDS)-0833, 2021). A site's number counts its element's sites in the structure's order.", "Spin–orbit coupling is left out, which can move the gradients at and beside W. In our tests it moved some heavy elements' by next to nothing, and Bi's in Bi₂Se₃ by over half.", "We haven't compared a gradient at W1 and W2 with measurement, so the known error doesn't cover it.", "The gradients are those of the magnetic state, whose order, uneven filling of the orbitals or slight distortion can give a site a gradient or an asymmetry that the structure's symmetry forbids. Where it makes a site's atoms differ, the largest is given. An NQR line leaves out the hyperfine field of that order, which would split it.", "The remaining notes are on the crystal's structure and ground state.", "r²SCAN can give a metal moments that are too large, or that the real one lacks, and can choose the wrong order."], "caution": "Some of these results are doubtful; see the notes after them.", "structure": {"cell": {"a": 5.146, "b": 4.39, "c": 6.782, "beta": 102.55}, "sites": [["Ti", "2e", 0.2438, 0.25, 0.253], ["V", "2e", 0.0571, 0.25, 0.8454], ["V", "2e", 0.8363, 0.25, 0.4514], ["W", "2e", 0.4446, 0.25, 0.651], ["W", "2e", 0.6568, 0.25, 0.0449]], "relaxed_in": "r²SCAN", "starting_structure": "a calculated one from the Alexandria database"}, "values": {"sites": {"Ti": {"Vzz_1e21_V_per_m2": -0.41, "asymmetry": 0.92, "isotope": "49Ti", "quadrupole_coupling_size_MHz": 2.46, "highest_NQR_line_MHz": 0.478}, "V1": {"Vzz_1e21_V_per_m2": -1.58, "asymmetry": 0.26, "Vzz_axis": "towards a neighbouring W", "isotope": "51V", "quadrupole_coupling_size_MHz": 1.98, "highest_NQR_line_MHz": 0.422}, "V2": {"Vzz_1e21_V_per_m2": 0.32, "asymmetry": 0.93, "Vzz_axis": "at 81° to its shortest bond (to W)", "isotope": "51V", "quadrupole_coupling_size_MHz": 0.408, "highest_NQR_line_MHz": 0.079}, "W1": {"Vzz_1e21_V_per_m2": -2.33, "asymmetry": 0.59}, "W2": {"Vzz_1e21_V_per_m2": -3.82, "asymmetry": 0.73}}}, "ground_state": {"method": "r²SCAN", "program": "dft", "energy_above_hull_meV_per_atom": 51, "magnetic_order": "antiferromagnetic"}, "notes_on_the_results": {"notes": ["At V2, a coarser mesh of k-points changes the gradient by 10%.", "By Löwdin's projections, V1's d orbitals hold 3.97 electrons, and dxy + dx²−y² − (dxz + dyz)/2 − dz² is −0.04, with z along the axis of Vzz; V2's d orbitals hold 3.95 electrons, and dxy + dx²−y² − (dxz + dyz)/2 − dz² is −0.01, with z along the axis of Vzz. These counts move charge from anions to cations, so they compare only between sites with like neighbours, and to about 0.03 electron. A positive imbalance makes Vzz more positive, but uneven p orbitals, which aren't counted, often outweigh it.", "At Ti, W1 and W2, a coarser mesh of k-points may change the gradient by up to a quarter, or by 0.04 × 10²¹ V/m² where it is small.", "Where the asymmetry is near 1, Vzz's sign and axis say little."]}, "run_times": {"this_property": ["r²SCAN single point with electric field gradients, 2 runs (20 atoms, spin-polarised): 1.9 min (288 k-points) and 3.6 min (672 k-points) on 16 vCPUs (AMD EPYC).", "r²SCAN single point (20 atoms, 288 k-points, spin-polarised): 1.9 min on 16 vCPUs (AMD EPYC).", "Together these used 2.0 vCPU-hours."]}}